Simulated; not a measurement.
{"formula": "RaZnAsF", "space_group": "P4/nmm", "property": "spin–orbit splittings at the band edges", "method": {"name": "r²SCAN with spin–orbit coupling", "program": "dft", "known_error": "In our tests on 11 semiconductors with no atom heavier than tellurium, r²SCAN's split-off energies were typically 5% under the measured ones (in Carrier and Wei, arXiv:cond-mat/0403409), while its gaps are usually too narrow, and its spin splittings have had only one test against measurement (Sakano et al., arXiv:1205.3005)."}, "notes": ["The bands, and so the gap, were made self-consistent with spin–orbit coupling, with no atom moved.", "The crystal has an inversion, which with time reversal keeps every level twofold, so no band's spins are split.", "The remaining notes are on the crystal's structure and ground state.", "Nearly all the compounds of Ra from which the hull is built are copies of like elements' compounds, so a missing competing phase is likelier than usual.", "With spin–orbit coupling a gap in r²SCAN is usually too narrow, so it needn't be nearer the real one than the gap without."], "caution": "The crystal's structure or ground state is in some doubt; see the notes after the results.", "values": {"r²SCAN_gap_without_the_coupling_eV": 0.45, "r²SCAN_gap_with_the_coupling_eV": 0.32, "valence_top_at": "Z", "conduction_bottom_at": "Γ", "valence_spin_splitting_meV": 0, "valence_spin_splitting_coefficient_α_eV_Å": 0, "conduction_spin_splitting_meV": 0, "conduction_spin_splitting_coefficient_α_eV_Å": 0}, "structure": {"origin_choice": 2, "cell": {"a": 4.299, "c": 9.849}, "sites": [["Ra", "2c", 0.25, 0.25, 0.3326], ["Zn", "2a", 0.75, 0.25, 0], ["As", "2c", 0.25, 0.25, 0.8528], ["F", "2b", 0.75, 0.25, 0.5]], "relaxed_in": "r²SCAN", "starting_structure": "a guess, made by putting other elements into another crystal's structure, with its cell estimated from like compounds, by learned potentials and a fit to DFT's volumes"}, "ground_state": {"method": "r²SCAN", "program": "dft", "energy_above_hull_meV_per_atom": 0, "magnetic_order": "none"}, "notes_on_the_results": {"notes": ["Without the coupling, neither edge is a threefold level that lies clear of the other bands, so no split-off energy is given.", "The remaining notes are on the crystal's structure and ground state.", "In r²SCAN, a gap as narrow as this crystal's is often half the real one, or less."]}, "run_times": {"this_property": ["r²SCAN+SOC single point with band energies (8 atoms, 100 k-points, with a search for the band edges over many further k-points): 47 s on 16 vCPUs (AMD EPYC)."]}}